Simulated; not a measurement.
{"formula": "HfZr2Ni2Pd2As4", "space_group": "Pm", "property": "orbital make-up of the electronic states", "method": {"name": "r²SCAN, with Löwdin's projections of the states", "program": "our DFT code", "known_error": "In our tests on 61 crystals, our DFT code and VASP agreed within 0.05 eV on a centre and 1 point on a share nine times in ten, but another choice of orbitals often changes a share by 10 to 60% of itself, and typically moves a centre by 0.1 eV, or by 0.3 for an early metal's d and 0.7 for a metal's p."}, "notes": ["Our DFT code projects the states on free atoms' orbitals, made orthogonal by Löwdin's method, and our own script averages over energy, so counts and shares are approximate.", "A shell's centre is the mean energy of the middle 80% of its filled states, over all its element's atoms, and its marks are the means around their 10% and 90% points. Its count includes its share of the bonds, so a formally empty shell has one too.", "Energies are from the Fermi level, and states are counted down to −12 eV, or −17 for Hf 5d, Zr 4d, As 4s and As 4p. A shell may have gaps between its marks, so its centre is a mean and needn't be a level. Weight in a distant band can pull a mark far out, and the centre too.", "Densities of states are of both spins, and are converged to about 5%, except beside narrow peaks and in dips. Those at the Fermi level are averaged over about 0.1 eV, so beside a steep edge they take in its tail.", "The rest of the states lies in shells that aren't named, such as most elements' outer s, or in no orbital, as between the atoms. Most metals' empty p shells aren't projected on, so their neighbours' counts and shares take in part of that weight.", "These states are calculated without spin–orbit coupling, which would split Hf 5d."], "values": {"filled_shells": {"Hf 5d": {"electrons_per_atom": 3.0, "centre_eV": -3.22, "lower_mark_eV": null, "upper_mark_eV": -0.9}, "Zr 4d": {"electrons_per_atom": 3.2, "centre_eV": -3.04, "lower_mark_eV": null, "upper_mark_eV": -0.7}, "Ni 3d": {"electrons_per_atom": 8.9, "centre_eV": -2.08, "lower_mark_eV": -3.8, "upper_mark_eV": -0.9}, "Pd 4d": {"electrons_per_atom": 9.2, "centre_eV": -3.79, "lower_mark_eV": -5.6, "upper_mark_eV": -1.8}, "As 4s": {"electrons_per_atom": 1.5, "centre_eV": -12.18, "lower_mark_eV": -12.9, "upper_mark_eV": -8.2}, "As 4p": {"electrons_per_atom": 3.8, "centre_eV": -4.28, "lower_mark_eV": -6.4, "upper_mark_eV": -1.3}}, "states_at_the_fermi_level_per_eV_per_atom": 0.11, "mean_states_per_eV_per_atom_in_ranges_from_the_fermi_level": {"−1.5 to 0 eV": 0.62, "−0.3 to 0 eV": 0.13, "0 to 0.3 eV": 0.35, "0 to 1.5 eV": 0.48}, "shares_at_the_fermi_level_percent": {"Zr 4d": 27, "Ni 3d": 24, "As 4p": 21, "Hf 5d": 12, "Pd 4d": 10, "As 4s": 1, "the rest": 4}, "states_at_the_fermi_level_per_eV_per_atom_of_its_element": {"Hf 5d": 0.16, "Zr 4d": 0.17, "Ni 3d": 0.15, "Pd 4d": 0.063, "As 4s": 0.004, "As 4p": 0.065}}, "structure": {"cell": {"a": 6.55, "b": 3.848, "c": 7.519, "beta": 91.09}, "sites": [["Hf", "1a", 0, 0, 0], ["Zr", "1b", 0.0624, 0.5, 0.3763], ["Zr", "1b", 0.5583, 0.5, 0.5008], ["Ni", "1a", 0.3743, 0, 0.247], ["Ni", "1a", 0.8999, 0, 0.6312], ["Pd", "1b", 0.1643, 0.5, 0.7561], ["Pd", "1b", 0.6821, 0.5, 0.1149], ["As", "1a", 0.2806, 0, 0.5615], ["As", "1a", 0.7703, 0, 0.3227], ["As", "1b", 0.2915, 0.5, 0.0751], ["As", "1b", 0.7718, 0.5, 0.7967]], "relaxed_in": "r²SCAN", "starting_structure": "a calculated one from the Open Quantum Materials Database"}, "ground_state": {"method": "r²SCAN", "program": "our DFT code", "energy_above_hull_meV_per_atom": 36, "magnetic_order": "none"}, "notes_on_the_results": {"notes": ["Part of Hf 5d lies far down, among the s bands, which pull its lower mark down to −8.3 eV, so that isn't given as a value.", "Part of Zr 4d lies far down, among the s bands, which pull its lower mark down to −7.9 eV, so that isn't given as a value.", "Within 1.5 eV of the Fermi level the density of states, per eV and atom and averaged over about 0.1 eV, is highest (0.99) at −0.75 eV. Within 1.5 eV of the Fermi level it is lowest (0.099) at −0.05 eV."]}, "run_times": {"this_property": ["Our DFT code, r²SCAN single point with density of states (11 atoms, 270 k-points, 1,530-point k-mesh for the density of states): 69 s on 16 vCPUs (AMD EPYC)."]}}